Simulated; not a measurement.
{"formula": "CdSbS2Cl", "space_group": "Pnma", "property": "point defect", "of": {"defect": "N on S's site", "site": ["S", "4c", 0.2392, 0.25, 0.3324]}, "method": {"name": "DD-RSH-CAM supercell at one k-point, with the atoms held where r²SCAN left them after a search in PBEsol, and corrected for its size", "program": "VASP 6.6.1, with our DFT code for the band gap and the permittivities, and pydefect 0.10.1 for the correction", "known_error": "Four deep acceptors' levels were 0.4 to 1.2 eV deeper than measured."}, "notes": ["Charges from +1 to −1 were calculated, in a supercell of 60 atoms whose images lie 9.7 Å apart. There, at one mean-value k-point, away from Γ, VASP relaxed nine defect structures with PBEsol, and then, with r²SCAN, the best at each charge that the defect held. A relaxation stops, often at its first step in the second functional, once it is predicted to gain under 4 meV more in the first or 8 meV in the second, and that gain is counted. One that runs out of steps may have up to 50 meV left. The size correction (after Kumagai and Oba) uses a static permittivity of 14 to 63 by axis. Of two sites it is on the one that is lowest at a charge of −1, by 0.11 eV in PBEsol. Its other charges were started only there, and on another site its levels may differ.", "Only the nearest neighbours are listed, so longer bonds may be left out.", "The remaining notes are on the crystal's structure and ground state.", "The gap in r²SCAN is typically 20 to 30% too narrow, by our tests."], "caution": "Some of these results are doubtful; see the notes after them.", "structure": {"cell": {"a": 9.689, "b": 3.923, "c": 12.589}, "sites": [["Cd", "4c", -0.0029, 0.25, 0.2321], ["Sb", "4c", 0.316, 0.25, 0.9654], ["S", "4c", 0.0516, 0.25, 0.6104], ["S", "4c", 0.2392, 0.25, 0.3324], ["Cl", "4c", 0.431, 0.25, 0.6084]], "relaxed_in": "r²SCAN", "starting_structure": "a measured one from the Crystallography Open Database"}, "values": {"host_band_gap_eV": 2.65, "stable_charges": [0, -1], "transition_levels": [{"charges": "0/-1", "above_valence_band_eV": null, "below_conduction_band_eV": null}]}, "ground_state": {"method": "r²SCAN", "program": "our DFT code", "energy_above_hull_meV_per_atom": 0, "magnetic_order": "none"}, "notes_on_the_results": {"notes": ["VASP then ran DD-RSH-CAM on two of the defect's structures and on the perfect cell, with the atoms held. Those are the states that were stable in r²SCAN or might become so, and the hybrid hasn't tested any other charge. The valence-band top is the perfect cell's highest level, moved by r²SCAN's step from its k-point to the true top, and the gap of 2.7 eV is DD-RSH-CAM's by our DFT code. These values leave out spin–orbit coupling, which narrows the ground state's gap by 0.06 eV. DD-RSH-CAM's share of exact exchange falls from 100% at short range to 14% at long range, which is the inverse of the crystal's electronic permittivity, and is half way between at 0.4 Å.", "A carrier that is widely spread in r²SCAN isn't shown to be localised in the hybrid. In so small a cell its exchange with itself and the size correction then make its level too deep, so that isn't settled. In our tests such acceptors came out 0.15 to 0.35 eV deeper than measured.", "As the Fermi level rises through the gap, the defect's charge goes from 0 to −1. (0/−1) isn't settled, and came out 0.48 eV above the valence-band top and 2.17 eV below the conduction-band bottom. No positive state was found to be stable in the gap.", "Counting from the valence-band top, the study from r²SCAN's energies, in HSE06's gap of 2.4 eV, has (0/−1) not settled.", "At a charge of −1, it has 2 Sb at 2.13 Å and 2 Cd at 2.31 to 2.38 Å, where S had 2 Cd at 2.63 to 2.66 Å and 2 Sb at 2.63 Å, and lies 0.3 Å off the site. At a charge of 0, with one unpaired electron and 34% of the atoms' spin on one N, it has 2 Sb at 2.12 Å and 2 Cd at 2.34 to 2.42 Å, where S had 2 Cd at 2.63 to 2.66 Å and 2 Sb at 2.63 Å, and lies 0.3 Å off the site.", "At a charge of 0, DD-RSH-CAM leaves a force of 0.8 eV/Å, net of any in the perfect cell, on an atom, so that state might gain up to some tenths of an eV by relaxing. At a charge of 0 the structure wasn't relaxed in the hybrid, and may spread the hole too far in so polar a crystal, so its level may be deeper."]}, "run_times": {"this_property": ["Our DFT code, r²SCAN DFPT permittivity and Born charges with their ground state (20 atoms, 40 k-points, further k-points of its own for the field's response): 80 s on 16 vCPUs (AMD EPYC).", "Our DFT code, RPA@r²SCAN dielectric matrix at one q-point with its ground state (20 atoms, 2 k-points, 1,996 empty bands, 150 eV screening cutoff): 91 s on 16 vCPUs (AMD EPYC).", "Our DFT code, DD-RSH-CAM single point (20 atoms, 24 k-points): 2.2 min on 32 vCPUs (Intel Xeon).", "Our DFT code, DD-RSH-CAM's screened stand-in single point with band energies (20 atoms, 24 k-points, bands at 3 k-points): 2.2 min on 32 vCPUs (AMD EPYC).", "Our DFT code, r²SCAN single point, 2 runs (20 atoms): 15 s (20 k-points) and 27 s (84 k-points) on 4 vCPUs (AMD EPYC).", "Our DFT code, HSE06 single point with band energies (20 atoms, 24 k-points, bands at 3 k-points): 2.1 min on 32 vCPUs (AMD EPYC).", "Our DFT code, r²SCAN single point with band energies (20 atoms, 48 k-points, bands at 4 k-points): 20 s on 4 vCPUs (AMD EPYC).", "Our DFT code, r²SCAN DFPT Γ-point phonons, permittivity and Born charges with their ground state (20 atoms, 40 k-points, further k-points of its own for the field's response): 2.2 min on 16 vCPUs (AMD EPYC).", "pydefect, finite-size charge corrections, 19 runs: 2 to 5 s each on 4 vCPUs (AMD EPYC), summing to 57 s.", "Its runs, timed or not, include those on the perfect crystal, and the semilocal search for the defect's structures."]}}